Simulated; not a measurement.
{"formula": "C15H20BrNO3", "space_group": "P2_1", "property": "electric field gradients and quadrupole couplings", "method": {"name": "r²SCAN+rVV10", "program": "dft", "known_error": "In our tests on 74 crystals, 83 quadrupole couplings of various elements lay typically 10% from the measured ones, and within 25% four times in five, though small ones can be far off."}, "notes": ["The gradients are for atoms at rest. Vzz is the tensor's principal value of largest size. A coupling is the size of eQVzz/h, for the isotope's tabulated quadrupole moment Q (Stone, IAEA, INDC(NDS)-0833, 2021). A site's number counts its element's sites in the structure's order.", "Our tests had no ²H, and no ¹⁴N in a molecule. Where water or a CH₃, NH₃ or NH₄ group turns, a measured coupling is an average, and can be far smaller.", "The remaining notes are on the crystal's structure and ground state.", "In a crystal of molecules, the gap in r²SCAN+rVV10 was typically 35 to 45% narrower than by G₀W₀ in our tests."], "caution": "Some of these results are doubtful; see the notes after them.", "structure": {"cell": {"a": 8.252, "b": 10.349, "c": 8.891, "beta": 107.94}, "sites": [["C", "2a", 0.0041, -0.0004, 0.2474], ["C", "2a", 0.0539, 0.4373, 0.9143], ["C", "2a", 0.0474, 0.5879, 0.3491], ["C", "2a", 0.0578, 0.8708, 0.6355], ["C", "2a", 0.0856, 1, 0.6778], ["C", "2a", 0.1082, 0.3299, 0.4378], ["C", "2a", 0.1947, 0.0256, 0.3006], ["C", "2a", 0.2121, 0.5462, 0.4269], ["C", "2a", 0.2219, 0.8572, 0.1088], ["C", "2a", 0.2432, 0.4173, 0.473], ["C", "2a", 0.298, 0.3545, 0.1016], ["C", "2a", 0.2931, 0.9059, 0.2797], ["C", "2a", 0.3124, 0.7392, 0.0754], ["C", "2a", 0.4212, 0.3681, 0.5444], ["C", "2a", 0.4654, 0.5355, 0.7535], ["H", "2a", 0.0297, 0.4335, 0.6712], ["H", "2a", 0.0228, 0.6866, 0.3078], ["H", "2a", 0.0419, 0.5042, 1.0076], ["H", "2a", 0.0665, 0.5895, 0.7555], ["H", "2a", 0.1638, 0.8041, 0.6566], ["H", "2a", 0.1334, 0.2296, 0.4716], ["H", "2a", 0.2238, 0.277, 0.1316], ["H", "2a", 0.2229, 0.105, 0.2314], ["H", "2a", 0.24, 0.056, 0.424], ["H", "2a", 0.2282, 0.9352, 0.0267], ["H", "2a", 0.254, 0.7063, 0.9541], ["H", "2a", 0.3096, 0.434, 0.1854], ["H", "2a", 0.2752, 0.8285, 0.3566], ["H", "2a", 0.3169, 0.6145, 0.4495], ["H", "2a", 0.3065, 0.6605, 0.1556], ["H", "2a", 0.3321, 0.5207, 0.7424], ["H", "2a", 0.4246, 0.3195, 0.1094], ["H", "2a", 0.446, 0.7621, 0.092], ["H", "2a", 0.4845, 0.6309, 0.7091], ["H", "2a", 0.4641, 0.0301, 0.1209], ["O", "2a", 0.0468, 0.8253, 0.0822], ["O", "2a", 0.2212, 0.3976, 0.9437], ["O", "2a", 0.4685, 0.2738, 0.4836], ["N", "2a", 0.4757, 0.9326, 0.3294], ["Br", "2a", 0.3119, 0.0608, 0.7702]], "relaxed_in": "r²SCAN+rVV10", "starting_structure": "a measured one from the Crystallography Open Database"}, "values": {"sites": {"C1": {"Vzz_1e21_V_per_m2": -0.51, "asymmetry": 0.03}, "C2": {"Vzz_1e21_V_per_m2": -3.52, "asymmetry": 0.74}, "C3": {"Vzz_1e21_V_per_m2": 2.75, "asymmetry": 0.26}, "C4": {"Vzz_1e21_V_per_m2": 2.44, "asymmetry": 0.23}, "C5": {"Vzz_1e21_V_per_m2": -3.56, "asymmetry": 0.57}, "C6": {"Vzz_1e21_V_per_m2": 3.08, "asymmetry": 0.04}, "C7": {"Vzz_1e21_V_per_m2": -0.59, "asymmetry": 0.96}, "C8": {"Vzz_1e21_V_per_m2": 3.14, "asymmetry": 0.12}, "C9": {"Vzz_1e21_V_per_m2": 3.59, "asymmetry": 0.17}, "C10": {"Vzz_1e21_V_per_m2": 2.34, "asymmetry": 0.44}, "C11": {"Vzz_1e21_V_per_m2": 4.13, "asymmetry": 0.06}, "C12": {"Vzz_1e21_V_per_m2": 2.9, "asymmetry": 0.27}, "C13": {"Vzz_1e21_V_per_m2": 0.51, "asymmetry": 0.2}, "C14": {"Vzz_1e21_V_per_m2": 3.03, "asymmetry": 0.48}, "C15": {"Vzz_1e21_V_per_m2": 3.4, "asymmetry": 0.1}, "H1": {"Vzz_1e21_V_per_m2": 2.73, "asymmetry": 0.01, "isotope": "2H", "quadrupole_coupling_size_MHz": 0.189, "highest_NQR_line_MHz": 0.142}, "H2": {"Vzz_1e21_V_per_m2": 2.81, "asymmetry": 0.08, "isotope": "2H", "quadrupole_coupling_size_MHz": 0.194, "highest_NQR_line_MHz": 0.149}, "H3": {"Vzz_1e21_V_per_m2": 2.41, "asymmetry": 0.05, "isotope": "2H", "quadrupole_coupling_size_MHz": 0.167, "highest_NQR_line_MHz": 0.127}, "H4": {"Vzz_1e21_V_per_m2": 2.78, "asymmetry": 0.02, "isotope": "2H", "quadrupole_coupling_size_MHz": 0.192, "highest_NQR_line_MHz": 0.145}, "H5": {"Vzz_1e21_V_per_m2": 2.87, "asymmetry": 0.07, "isotope": "2H", "quadrupole_coupling_size_MHz": 0.198, "highest_NQR_line_MHz": 0.152}, "H6": {"Vzz_1e21_V_per_m2": 2.89, "asymmetry": 0.06, "isotope": "2H", "quadrupole_coupling_size_MHz": 0.2, "highest_NQR_line_MHz": 0.153}, "H7": {"Vzz_1e21_V_per_m2": 2.77, "asymmetry": 0.06, "isotope": "2H", "quadrupole_coupling_size_MHz": 0.192, "highest_NQR_line_MHz": 0.147}, "H8": {"Vzz_1e21_V_per_m2": 2.75, "asymmetry": 0.04, "isotope": "2H", "quadrupole_coupling_size_MHz": 0.19, "highest_NQR_line_MHz": 0.144}, "H9": {"Vzz_1e21_V_per_m2": 2.75, "asymmetry": 0.04, "isotope": "2H", "quadrupole_coupling_size_MHz": 0.19, "highest_NQR_line_MHz": 0.145}, "H10": {"Vzz_1e21_V_per_m2": 2.53, "asymmetry": 0.05, "isotope": "2H", "quadrupole_coupling_size_MHz": 0.175, "highest_NQR_line_MHz": 0.133}, "H11": {"Vzz_1e21_V_per_m2": 2.85, "asymmetry": 0.02, "isotope": "2H", "quadrupole_coupling_size_MHz": 0.197, "highest_NQR_line_MHz": 0.149}, "H12": {"Vzz_1e21_V_per_m2": 2.72, "asymmetry": 0.08, "isotope": "2H", "quadrupole_coupling_size_MHz": 0.188, "highest_NQR_line_MHz": 0.145}, "H13": {"Vzz_1e21_V_per_m2": 2.66, "asymmetry": 0.03, "isotope": "2H", "quadrupole_coupling_size_MHz": 0.184, "highest_NQR_line_MHz": 0.139}, "H14": {"Vzz_1e21_V_per_m2": 2.66, "asymmetry": 0.07, "isotope": "2H", "quadrupole_coupling_size_MHz": 0.184, "highest_NQR_line_MHz": 0.141}, "H15": {"Vzz_1e21_V_per_m2": 2.8, "asymmetry": 0.03, "isotope": "2H", "quadrupole_coupling_size_MHz": 0.193, "highest_NQR_line_MHz": 0.146}, "H16": {"Vzz_1e21_V_per_m2": 2.81, "asymmetry": 0.09, "isotope": "2H", "quadrupole_coupling_size_MHz": 0.194, "highest_NQR_line_MHz": 0.15}, "H17": {"Vzz_1e21_V_per_m2": 2.82, "asymmetry": 0.08, "isotope": "2H", "quadrupole_coupling_size_MHz": 0.195, "highest_NQR_line_MHz": 0.15}, "H18": {"Vzz_1e21_V_per_m2": 2.78, "asymmetry": 0.03, "isotope": "2H", "quadrupole_coupling_size_MHz": 0.192, "highest_NQR_line_MHz": 0.146}, "H19": {"Vzz_1e21_V_per_m2": 2.63, "asymmetry": 0.06, "isotope": "2H", "quadrupole_coupling_size_MHz": 0.182, "highest_NQR_line_MHz": 0.139}, "H20": {"Vzz_1e21_V_per_m2": 2.75, "asymmetry": 0.09, "isotope": "2H", "quadrupole_coupling_size_MHz": 0.19, "highest_NQR_line_MHz": 0.147}, "O1": {"Vzz_1e21_V_per_m2": -18.5, "asymmetry": 0.85, "isotope": "17O", "quadrupole_coupling_size_MHz": 11.5, "highest_NQR_line_MHz": 3.11}, "O2": {"Vzz_1e21_V_per_m2": 17.8, "asymmetry": 1.0, "isotope": "17O", "quadrupole_coupling_size_MHz": 11.0, "highest_NQR_line_MHz": 2.92}, "O3": {"Vzz_1e21_V_per_m2": -14.4, "asymmetry": 0.34, "isotope": "17O", "quadrupole_coupling_size_MHz": 8.91, "highest_NQR_line_MHz": 2.62}, "N": {"Vzz_1e21_V_per_m2": -8.86, "asymmetry": 0.05, "isotope": "14N", "quadrupole_coupling_size_MHz": 4.38, "highest_NQR_line_MHz": 3.34}, "Br": {"Vzz_1e21_V_per_m2": 73.7, "asymmetry": 0.13, "Vzz_axis": "towards a neighbouring C", "isotope": "79Br", "quadrupole_coupling_size_MHz": 550, "highest_NQR_line_MHz": 276}}}, "ground_state": {"method": "r²SCAN+rVV10", "program": "dft", "energy_above_hull_meV_per_atom": 202, "magnetic_order": "none"}, "notes_on_the_results": {"notes": ["Among the atoms of Br, Vzz lies along 2 different directions.", "By Löwdin's projections, Br's p orbital along the axis of Vzz holds 1.20 electrons, and the two across it 1.94 each on average. These counts move charge from anions to cations, so they compare only between sites with like neighbours, and to about 0.03 electron. In our tests such counts followed large changes of a gradient, but not always those of about 10%.", "Where the asymmetry is near 1, Vzz's sign and axis say little.", "The remaining notes are on the crystal's structure and ground state.", "Its volume ends 8% smaller than in the measured structure from which it began. The calculation leaves out thermal and zero-point expansion."]}, "run_times": {"this_property": ["r²SCAN+rVV10 single point with electric field gradients (80 atoms, 60 k-points): 48 s on 16 vCPUs (Intel Xeon).", "r²SCAN+rVV10 single point (80 atoms, 60 k-points): 67 s on 16 vCPUs (Intel Xeon).", "Together these used 31 vCPU-minutes."]}}